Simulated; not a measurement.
{"formula": "MgO", "space_group": "P6_3/mmc", "property": "Seebeck coefficient against doping and temperature", "of": {"carriers": "holes"}, "method": {"name": "Boltzmann equation at a constant relaxation time, on HSE06's bands with spin–orbit coupling, as our own script fitted them to its levels and r²SCAN's", "program": "The DFT code and BoltzTraP2 26.3.1", "known_error": "In our only tests with gaps over 1 eV in r²SCAN, on three oxides and TiCoSb, whose gaps reach 2.2 eV, it fell short of all 14 measured coefficients, typically by a third. Our checks add no k-points between the lines that a note describes, so a value can occasionally be off by several times what they show, above all where many bands cross near an edge, as in a supercell."}, "notes": ["Each mass is that of one parabolic band with as many holes and the same conductivity or Seebeck coefficient.", "The values without an axis are for grains of all orientations side by side.", "While one sign of carrier conducts, the coefficient depends on how the relaxation time changes with energy, and not on its length. The second set of values has scattering in proportion to the density of states, which in doped crystals missed measurements by more, nearly always falling short, and sometimes had the wrong sign.", "The highest power factor is sought among the dopings of 10¹⁷ to 10²¹ per cm³ that give the coefficient the carriers' own sign, and leave the Fermi level within 0.5 eV of the gap.", "Doping only moves the Fermi level in the static crystal's bands, which is crude at 10²¹ per cm³. Phonon drag and polarons are left out, and whether the crystal can be so doped or so heated isn't calculated.", "The remaining notes are on the crystal's structure and ground state.", "The gap in r²SCAN is typically 20 to 30% too narrow, by our tests."], "structure": {"cell": {"a": 2.965, "c": 29.46}, "sites": [["Mg", "2a", 0, 0, 0], ["Mg", "2b", 0, 0, 0.25], ["Mg", "4f", "1/3", "2/3", 0.0825], ["Mg", "4f", "1/3", "2/3", 0.6649], ["O", "4e", 0, 0, 0.1237], ["O", "4f", "1/3", "2/3", 0.2061], ["O", "4f", "1/3", "2/3", 0.5412]], "relaxed_in": "r²SCAN", "starting_structure": "a calculated one from the Alexandria database"}, "values": {"net_doping_per_cm3": [1e+18, 1e+19, 1e+20, 1e+21], "seebeck_coefficient_microvolt_per_K": {"300 K": [668, 470, 276, 116], "600 K": [772, 573, 377, 193], "900 K": [832, 633, 436, 245]}, "seebeck_coefficient_with_scattering_by_density_of_states_microvolt_per_K": {"300 K": [618, 420, 225, null], "600 K": [713, 515, 318, 138], "900 K": [771, 572, 375, 186]}, "seebeck_coefficient_by_axis_microvolt_per_K": {"a": {"300 K": [716, 517, 320, 140], "600 K": [805, 607, 409, 217], "900 K": [857, 659, 461, 266]}, "c": {"300 K": [null, null, null, null], "600 K": [null, null, null, null], "900 K": [null, null, null, null]}}, "conductivity_over_relaxation_time_1e18_per_ohm_m_s": {"300 K": [null, null, null, null], "600 K": [null, null, null, null], "900 K": [null, null, null, null]}, "conductivity_over_relaxation_time_by_axis_1e18_per_ohm_m_s": {"a": {"300 K": [0.007, 0.07, 0.71, 7.6], "600 K": [0.0075, 0.075, 0.75, 7.6], "900 K": [0.0074, 0.074, 0.74, 7.4]}, "c": {"300 K": [null, null, null, null], "600 K": [null, null, null, null], "900 K": [null, null, null, null]}}, "fermi_level_below_the_valence_band_top_eV": {"300 K": [-0.15, -0.09, -0.02, 0.06], "600 K": [-0.35, -0.23, -0.11, 0.03], "900 K": [-0.57, -0.39, -0.21, -0.02]}, "conductivity_mass_in_electron_masses": {"300 K": [null, null, null, null], "600 K": [null, null, null, null], "900 K": [null, null, null, null]}, "seebeck_mass_in_electron_masses": {"300 K": [3.9, 3.9, 3.9, 4.3], "600 K": [4.3, 4.3, 4.3, 4.5], "900 K": [4.6, 4.6, 4.6, 4.7]}, "highest_power_factor_over_relaxation_time_1e10_W_per_m_K2_s": {"300 K": null, "600 K": null, "900 K": null}, "doping_at_that_power_factor_per_cm3": {"300 K": null, "600 K": null, "900 K": null}, "seebeck_coefficient_at_that_power_factor_microvolt_per_K": {"300 K": null, "600 K": null, "900 K": null}, "gap_of_these_bands_eV": 6.01}, "ground_state": {"method": "r²SCAN", "program": "dft", "energy_above_hull_meV_per_atom": 44, "magnetic_order": "none"}, "notes_on_the_results": {"notes": ["The bands are r²SCAN's, corrected by a fit to HSE06's own levels at 37 k-points. Near the edges the fit misses a point that is left out of it by about 2 meV, on average.", "The bands have a gap of 6.01 eV, against a gap of 5.16 eV in r²SCAN with spin–orbit coupling.", "The sums count the calculated bands' states within 1.2 eV of the band edges, with BoltzTraP2's limit on the Fermi function's argument (fd._FD_XMAX) set to 60. For the second set, our script finds the mean squared velocity at each energy in bins of 0.005 meV, on up to eight randomly shifted k-meshes.", "BoltzTraP2 interpolated the bands from 243 k-points that symmetry leaves distinct, and misses further points near the edges by about 4 meV. The crystal's lattice planes lie up to 29.5 Å apart, so each k-point near a band edge was put on a line of 16 across the zone, at right angles to those planes. As a check, the sums were repeated with lines of half as many, and with a Fourier series that is smoother from one line to the next, each time with other random shifts. That changes the given tables of Seebeck coefficients and conductivities by 4% or less, with a coefficient's size taken as at least 86 μV/K and at most 500. Any that it changes by over 5%, or doesn't give, is null, as is an axis's coefficient wherever its conductivity is. So is any mass or power factor that rests on one, or itself changes by over 10%, or whose best doping isn't settled.", "The remaining notes are on the crystal's structure and ground state.", "The crystal lies 44 meV per atom above another structure of this formula, a measured one (COD 9006768) in space group Fm-3m."]}, "run_times": {"this_property": ["r²SCAN+SOC single point with band energies, 3 runs (24 atoms, 64 k-points): from 12 s (bands at 37 k-points) to 22 s (bands at 42 k-points) on 16 vCPUs, summing to 55 s.", "Gaussian-process model of a hybrid's correction to the bands, 3 runs: 1 to 2 s each on 4 vCPUs (AMD EPYC), summing to 4 s.", "HSE06+SOC single point with band energies, 5 runs (24 atoms, 36 k-points, bands at 6 k-points, light settings): 69 s to 2.0 min each on 32 vCPUs (Intel Xeon), summing to 8.1 min.", "r²SCAN+SOC single point with band energies, 3 runs (24 atoms, 64 k-points): from 37 s (bands at 63 k-points) to 50 s (bands at 64 k-points) on 16 vCPUs (Intel Xeon), summing to 2.1 min.", "BoltzTraP2, band interpolation and Boltzmann transport, 3 runs (24 atoms, 32 bands): from 74 s (135 irreducible k-points) to 3.1 min (243 irreducible k-points) on 4 vCPUs (AMD EPYC), summing to 7.1 min.", "Together these used 5.6 vCPU-hours."]}}